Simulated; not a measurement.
{"formula": "BaYAgTe3", "space_group": "P2_1/m", "property": "band gap under pressure", "method": {"name": "r²SCAN+rVV10, from cells of slightly less and more volume with the shape and atoms relaxed, at 0 K", "program": "dft", "known_error": "In our tests of r²SCAN on nine mostly stiff crystals without moments, the gap's dE/d ln V was on average 1.0 eV from the measured one and its dE/dP 7 meV per GPa, though a soft crystal's error per GPa can be many times that."}, "notes": ["The slopes leave out spin–orbit coupling, which can change them.", "The remaining notes are on the crystal's structure and ground state.", "r²SCAN+rVV10 puts Cu's and Ag's filled d levels too high, so such a compound's gap is typically 0.6 to 1.1 eV too narrow, and can close.", "With spin–orbit coupling a gap in r²SCAN+rVV10 is usually too narrow, so it needn't be nearer the real one than the gap without."], "structure": {"cell": {"a": 9.16, "b": 4.489, "c": 10.048, "beta": 105.24}, "sites": [["Ag", "2e", 0.0786, 0.25, 0.0837], ["Ba", "2e", 0.1991, 0.25, 0.7506], ["Y", "2e", 0.6776, 0.25, 0.6593], ["Te", "2e", 0.1018, 0.25, 0.3715], ["Te", "2e", 0.5543, 0.25, 0.3409], ["Te", "2e", 0.7506, 0.25, 0.9733]], "relaxed_in": "r²SCAN+rVV10", "starting_structure": "a calculated one from the Alexandria database"}, "values": {"gap_slope_with_pressure_meV_per_GPa": -61.2, "gap_slope_with_log_volume_eV": 2.22, "least_direct_gap_slope_with_log_volume_eV": 1.52, "hydrostatic_bulk_modulus_GPa": 36.3}, "ground_state": {"method": "r²SCAN+rVV10", "program": "dft", "energy_above_hull_meV_per_atom": 8, "band_gap_eV": 0.85, "band_gap_with_spin_orbit_eV": 0.7, "magnetic_order": "none"}, "notes_on_the_results": {"notes": ["With 2% less and more volume (steps of 0.02 in ln V), and the shape and atoms relaxed, the pressure changes by +0.75 and −0.70 GPa, which is a bulk modulus of 36.3 GPa. Each 1% of volume changes a by 0.55%, b by 0.21% and c by 0.23%, and the angles too.", "The r²SCAN+rVV10 gap changes by −46 meV when squeezed and by +43 meV when stretched, so dE/d ln V is 2.22 eV and dE/dP is −61.2 meV per GPa.", "The least direct gap changes by −32 meV when squeezed and by +29 meV when stretched, so its dE/d ln V is 1.52 eV and its dE/dP is −42.0 meV per GPa.", "The remaining notes are on the crystal's structure and ground state.", "The crystal lies 8 meV per atom above another structure of this formula, a measured one (COD 1509226) in space group Cmcm."]}, "run_times": {"this_property": ["r²SCAN+rVV10 relaxation in a fixed cell, 9 runs (12 atoms, 100 k-points): from 15 s to 41 s (both of those: 5 steps) on 16 vCPUs, summing to 4.3 min.", "r²SCAN+rVV10 single point with band energies, 3 runs (12 atoms, 60 k-points, bands at 34 k-points): 8 to 20 s each on 16 vCPUs, summing to 47 s.", "Together these used 82 vCPU-minutes."]}}